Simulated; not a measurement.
{"formula": "Ba2Zn2ClF7", "space_group": "P2_1/m", "property": "Seebeck coefficient against doping and temperature", "of": {"carriers": "electrons"}, "method": {"name": "Boltzmann equation at a constant relaxation time, on r²SCAN's bands with spin–orbit coupling", "program": "The DFT code and BoltzTraP2 26.3.1", "known_error": "In our only tests with gaps over 1 eV in r²SCAN, on three oxides and TiCoSb, whose gaps reach 2.2 eV, it fell short of all 14 measured coefficients, typically by a third. Our checks add no k-points between the lines that a note describes, so a value can occasionally be off by several times what they show, above all where many bands cross near an edge, as in a supercell."}, "notes": ["Each mass is that of one parabolic band with as many electrons and the same conductivity or Seebeck coefficient.", "The values without an axis are for grains of all orientations side by side. In so low a symmetry the axes are the conductivity's principal ones, which are found anew at each doping and temperature.", "While one sign of carrier conducts, the coefficient depends on how the relaxation time changes with energy, and not on its length. The second set of values has scattering in proportion to the density of states, which in doped crystals missed measurements by more, nearly always falling short, and sometimes had the wrong sign.", "The highest power factor is sought among the dopings of 10¹⁷ to 10²¹ per cm³ that give the coefficient the carriers' own sign, and leave the Fermi level within 0.5 eV of the gap.", "Doping only moves the Fermi level in the static crystal's bands, which is crude at 10²¹ per cm³. Phonon drag and polarons are left out, and whether the crystal can be so doped or so heated isn't calculated.", "The remaining notes are on the crystal's structure and ground state.", "The gap of a halide in r²SCAN is typically 25 to 35% too narrow, by our tests."], "caution": "Some of these results are doubtful; see the notes after them.", "structure": {"cell": {"a": 7.668, "b": 5.797, "c": 8.923, "beta": 106.9}, "sites": [["Ba", "2e", 0.1662, 0.25, 0.4107], ["Ba", "2e", 0.2017, 0.25, 0.9267], ["Zn", "2e", 0.6724, 0.25, 0.2662], ["Zn", "2e", 0.6851, 0.25, 0.8281], ["Cl", "2e", 0.62, 0.25, 0.5311], ["F", "2e", 0.7544, 0.25, 0.0678], ["F", "4f", 0.1271, 0.5075, 0.1587], ["F", "4f", 0.1396, 0.5014, 0.6549], ["F", "4f", 0.493, 0.0024, 0.1702]], "relaxed_in": "r²SCAN", "starting_structure": "a measured one from the Crystallography Open Database"}, "values": {"net_doping_per_cm3": [1e+18, 1e+19, 1e+20, 1e+21], "seebeck_coefficient_microvolt_per_K": {"300 K": [-416, -225, -75, null], "600 K": [-508, -312, -135, null], "900 K": [-562, -365, -179, null]}, "seebeck_coefficient_with_scattering_by_density_of_states_microvolt_per_K": {"300 K": [-370, -182, -47, null], "600 K": [-457, -262, -92, null], "900 K": [-508, -311, -128, null]}, "seebeck_coefficient_by_axis_microvolt_per_K": {"best conducting": {"300 K": [-418, -226, -77, null], "600 K": [-510, -314, -138, null], "900 K": [-566, -369, -184, null]}, "second": {"300 K": [-417, -226, -76, null], "600 K": [-510, -314, -138, null], "900 K": [-566, -370, -185, null]}, "third": {"300 K": [-414, -222, -71, null], "600 K": [-500, -304, -125, null], "900 K": [-547, -350, -161, null]}}, "conductivity_over_relaxation_time_1e18_per_ohm_m_s": {"300 K": [0.051, 0.51, 4.8, null], "600 K": [0.049, 0.49, 4.7, null], "900 K": [0.047, 0.46, 4.5, null]}, "conductivity_over_relaxation_time_by_axis_1e18_per_ohm_m_s": {"best conducting": {"300 K": [0.061, 0.61, 5.9, null], "600 K": [0.06, 0.6, 5.8, null], "900 K": [0.058, 0.58, 5.7, null]}, "second": {"300 K": [0.052, 0.51, 4.9, null], "600 K": [0.05, 0.5, 4.8, null], "900 K": [0.048, 0.48, 4.7, null]}, "third": {"300 K": [0.04, 0.39, 3.6, null], "600 K": [0.037, 0.36, 3.4, null], "900 K": [0.033, 0.33, 3.0, null]}}, "fermi_level_above_the_conduction_band_bottom_eV": {"300 K": [-0.06, 0.01, 0.13, null], "600 K": [-0.17, -0.05, 0.12, null], "900 K": [-0.31, -0.13, 0.09, null]}, "conductivity_mass_in_electron_masses": {"300 K": [0.55, 0.56, 0.59, null], "600 K": [0.58, 0.58, 0.6, null], "900 K": [0.61, 0.61, 0.63, null]}, "seebeck_mass_in_electron_masses": {"300 K": [0.55, 0.55, 0.56, null], "600 K": [0.56, 0.56, 0.57, null], "900 K": [0.57, 0.57, 0.57, null]}, "highest_power_factor_over_relaxation_time_1e10_W_per_m_K2_s": {"300 K": 3.1, "600 K": 8.5, "900 K": 15}, "doping_at_that_power_factor_per_cm3": {"300 K": 4e+19, "600 K": 1e+20, "900 K": 2e+20}, "seebeck_coefficient_at_that_power_factor_microvolt_per_K": {"300 K": -130, "600 K": -135, "900 K": -142}, "gap_of_these_bands_eV": 5.24}, "ground_state": {"method": "r²SCAN", "program": "dft", "energy_above_hull_meV_per_atom": 0, "magnetic_order": "none"}, "notes_on_the_results": {"notes": ["The bands have a gap of 5.24 eV, against a gap of 5.24 eV without spin–orbit coupling.", "Within 0.3 eV of their bottom, the conduction bands have minima at Γ (one valley).", "The sums count the calculated bands' states within 1.2 eV of the band edges, with BoltzTraP2's limit on the Fermi function's argument (fd._FD_XMAX) set to 60. For the second set, our script finds the mean squared velocity at each energy in bins of 0.005 meV, on up to eight randomly shifted k-meshes.", "BoltzTraP2 interpolated the bands from 661 k-points that symmetry leaves distinct, and misses further points near the edges by about 1 meV. The crystal's lattice planes lie up to 8.5 Å apart, so each k-point near a band edge was put on a line of 16 across the zone, at right angles to those planes. As a check, the sums were repeated with lines of half as many, and with a Fourier series that is smoother from one line to the next, each time with other random shifts. That changes the given tables of Seebeck coefficients and conductivities by 1% or less, with a coefficient's size taken as at least 86 μV/K and at most 500.", "A null Seebeck coefficient at one doping is where the Fermi level would lie over 0.5 eV beyond the gap, which wasn't calculated."]}, "run_times": {"this_property": ["r²SCAN+SOC single point with band energies, 3 runs (24 atoms, 24 k-points): from 42 s (bands at 42 k-points) to 74 s (bands at 196 k-points) on 16 vCPUs, summing to 3.0 min.", "r²SCAN+SOC single point with band energies, 3 runs (24 atoms, 24 k-points): from 93 s (bands at 141 k-points) to 2.6 min (bands at 140 k-points) on 16 vCPUs (Intel Xeon), summing to 5.9 min.", "BoltzTraP2, band interpolation and Boltzmann transport, 3 runs (24 atoms, 12 bands): from 14 s (417 irreducible k-points) to 18 s (661 irreducible k-points) on 4 vCPUs (Intel Xeon), summing to 49 s.", "BoltzTraP2, band interpolation and search for valleys (24 atoms, 12 bands, 245 irreducible k-points): 2 s on 4 vCPUs (Intel Xeon).", "Together these used 2.4 vCPU-hours."]}}